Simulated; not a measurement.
{"formula": "PbF4", "space_group": "I4/mmm", "property": "refractive index and optical absorption", "method": {"name": "r²SCAN+rVV10 by independent particles, moved to HSE06's gap, without excitons, local fields, phonons or spin–orbit coupling", "program": "dft", "known_error": "In our tests on 54 crystals with direct gaps over 1.2 eV, it missed the refractive index measured below the gap by 3% on average, while Abbe numbers were about a quarter too high, and absorption near the edge was often only half the measured."}, "notes": ["Local fields would lower the index and the absorption most for light polarised perpendicular to its layers. In our tests on four layered semiconductors, that index less the one within the layers was 0.2 to 0.6 too high, so a large birefringence may be half the real one, and a small one many times too small or of the wrong sign. If p, d or f levels of Pb form a band edge, spin–orbit coupling mixes them, which can brighten a weak or forbidden transition, though not one that parity forbids, and can shrink the spread between polarisations.", "The onsets share the error of HSE06's gap. In our tests on 150 semiconductors to which it gave 1 to 4 eV, HSE06 missed the measured gap by 0.3 eV on average, and was up to about 1 eV too narrow in ionic ones.", "The remaining notes are on the crystal's structure and ground state.", "A real form can lie above another if it is made at high pressure or temperature. DFT can also misrank two forms, as r²SCAN puts rutile above anatase, and hcp Co above bcc.", "The gap of a halide in r²SCAN+rVV10 is typically 25 to 35% too narrow, by our tests."], "values": {"refractive_index_at_long_wavelengths": 1.67, "electronic_permittivity": 2.78, "refractive_index_at_589_nm": 1.7, "refractive_index_at_589_nm_by_polarisation": {"across c": 1.65, "along c": 1.8}, "birefringence_at_long_wavelengths": 0.14, "birefringence_at_589_nm": 0.151, "abbe_number": 30, "onset_of_direct_absorption_at_1_per_μm_eV": 4.29, "onset_above_band_gap_eV": 0.45, "onset_of_direct_absorption_at_10_per_μm_eV": 4.93, "direct_absorption_at_589_nm_per_μm": 0, "efficiency_of_an_ideal_solar_cell_0.5_μm_thick_by_direct_absorption_percent": 0.0}, "structure": {"cell": {"a": 4.276, "c": 7.72}, "sites": [["Pb", "2a", 0, 0, 0], ["F", "4c", 0, 0.5, 0], ["F", "4e", 0, 0, 0.2555]], "relaxed_in": "r²SCAN+rVV10", "starting_structure": "a measured one from the Crystallography Open Database"}, "ground_state": {"method": "r²SCAN+rVV10", "program": "dft", "energy_above_hull_meV_per_atom": 33, "magnetic_order": "none"}, "notes_on_the_results": {"notes": ["Every transition is moved up by 1.42 eV, which makes the least direct gap 4.27 eV, as in HSE06. The band gap in HSE06 is 3.84 eV, and without phonons nothing is absorbed between the two.", "The transition across r²SCAN+rVV10's least direct gap, at Γ, is weak: its Kane energy 2|p|²/m is 0.98 eV, as a mean over polarisations (1.5 across c and 0.00 along c). That is summed over the 2 transitions within about 0.03 eV of the lowest. The first transition at that point whose mean Kane energy is 1 eV or more lies 0.50 eV higher.", "Some polarisation reaches 1 per μm at 4.27 eV, and at 4.66 eV all of them do, a spread of 0.38 eV. By axis, it is first reached at 4.27 eV across c and 4.66 eV along c.", "Up to 11 eV, the mean ε₂, smoothed, has peaks of 3.0 at 6.5 eV, 2.9 at 7.3 eV and 3.1 at 8.8 eV.", "The remaining notes are on the crystal's structure and ground state.", "The crystal lies 33 meV per atom above another structure of this formula, one from OQMD in space group I4_1/amd."]}, "run_times": {"this_property": ["HSE06 single point (5 atoms, 128 k-points): 7 s on 16 vCPUs (AMD EPYC).", "r²SCAN+rVV10 single point with independent-particle optics, 2 runs (5 atoms, 245 k-points): 6 s (1 k-point for the optics, 9 empty bands) and 17 s (16 empty bands) on 4 vCPUs (AMD EPYC).", "Together these used 3.4 vCPU-minutes."]}}